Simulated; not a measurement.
{"formula": "TiCrC", "space_group": "P-62m", "property": "surface energy and work function", "of": {"face": "(0 0 0 1)", "terminations": ["Ti3C, with Cr3C2 at 1.52 Å beneath it as cut", "Cr3C2, with Ti3C at 1.52 Å beneath it as cut"]}, "method": {"name": "r²SCAN on a slab", "program": "dft", "known_error": "In our r²SCAN tests on four faces of Fe and Ni, work functions were 0.25 to 1.0 eV too low, and Fe's mean surface energy matched measurement; other magnets' are untested."}, "notes": ["The slab was started in the crystal's magnetic order, and no other was tried at the face.", "The surface stress is rough: in our test on one face of a metal, it went from 0.8 to 1.9 N/m with the mesh and the thickness.", "The moments are sizes, for each element's outermost atoms, however deep those lie. Each is within a sphere whose radius is about 0.4 of its atom's shortest bond, so a change in that bond at the face changes the value by that alone.", "The slab's two sides differ, so its energy and stress are their means, and any pair of numbers is in the order of the terminations.", "The slab is bare and stoichiometric. A learned potential (PET-OMat) chose its cut and starting positions, from which r²SCAN relaxed it, with its middle held. A reconstruction may have been missed, and no other thickness was tried.", "The remaining notes are on the crystal's structure and ground state.", "r²SCAN can give a metal moments that are too large, or that the real one lacks, and can choose the wrong order."], "values": {"mean_surface_energy_J_per_m2": 2.64, "work_function_eV": [3.61, 3.6], "mean_tensile_surface_stress_averaged_over_directions_N_per_m": 5.1, "outer_atoms_move_out_from_slab_middle_A": [{"Ti": -0.07, "C": -0.26}, {"Cr": 0.66, "C": -0.06}], "moment_within_spheres_of_topmost_atoms_μB": [{"Cr": 0.81}, {"Cr": 3.04}], "their_moment_within_spheres_in_the_crystal_μB": [{"Cr": 1.37}, {"Cr": 1.37}]}, "structure": {"cell": {"a": 5.886, "c": 3.047}, "sites": [["Ti", "3f", 0.4095, 0, 0], ["Cr", "3g", 0.7516, 0, 0.5], ["C", "1a", 0, 0, 0], ["C", "2d", "1/3", "2/3", 0.5]], "relaxed_in": "r²SCAN", "starting_structure": "a guess, made by putting other elements into a known structure and scaling its cell", "slab": {"atoms": 36, "thickness_A": 12.2, "surface_cell": {"a": 5.89, "b": 5.89, "gamma": 120.0}}}, "ground_state": {"method": "r²SCAN", "program": "dft", "energy_above_hull_meV_per_atom": 300, "magnetic_order": "ferromagnetic"}, "notes_on_the_results": {"notes": ["The cut breaks 30.0 Ti–Cr (2.52 to 2.60 Å), 20.0 Ti–C (2.34 Å), 10.0 Cr–C (2.11 Å), 10.0 Cr–Cr (3.05 Å) and 10.0 Ti–Ti (3.05 Å) bonds per nm², for the two new faces together."]}, "run_times": {"this_property": ["The learned potential PET-OMat, first guess at the structure, which DFT may not use (9 atoms): 11 s on 4 vCPUs (Intel Xeon).", "The learned potential PET-OMat, screening and relaxations of candidate slabs, 3 runs (at most 96 atoms): from 28 s (1 face) to 2.4 min (10 faces) on 16 vCPUs, summing to 4.8 min.", "r²SCAN relaxation in a fixed cell, 3 runs (spin-polarised, cell with vacuum): from 76 s (36 atoms, 49 k-points, 10 steps) to 1.8 min (36 atoms, 48 k-points, 5 steps) on 16 vCPUs, summing to 4.8 min.", "r²SCAN single point, 6 runs (spin-polarised): from 22 s (9 atoms, 2,200 k-points) to 2.9 min (36 atoms, 108 k-points, cell with vacuum) on 16 vCPUs (AMD EPYC), summing to 7.0 min.", "Together these used 4.4 vCPU-hours.", "These runs were for 3 cuts of its faces together."]}}